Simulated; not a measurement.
{"formula": "Ba3AsCl3", "space_group": "Pm-3m", "property": "relaxed structure and formation energy", "method": {"name": "r²SCAN+rVV10", "program": "dft"}, "notes": ["A learned potential took the relaxation's first steps, and DFT finished it. No distortion of lower symmetry was looked for, except any that an order of spins or orbitals brings, so the crystal may be unstable against one.", "The hull is built from a list of measured and predicted phases of these elements, in the same method. Most of those were relaxed by a learned potential and then loosely by DFT, which in a few left the potential's cell as it was.", "The formation energy is relative to bcc Ba, grey As and Cl₂ molecules.", "Our list of phases has no other structure of this formula, so none was compared.", "The gap in r²SCAN+rVV10 is typically 20 to 30% too narrow, by our tests."], "values": {"formation_energy_eV_per_atom": -2.395, "energy_above_hull_meV_per_atom": 66, "cohesive_energy_eV_per_atom": 4.35, "band_gap_eV": 1.17, "gap_is_direct": true, "least_direct_gap_eV": 1.17, "density_g_per_cm3": 3.73, "volume_Å3_per_atom": 37.78, "magnetic_order": "none", "dimensions_of_bonding": 3, "is_polar": false, "nearest_neighbours_Å": {"Ba–As": 3.21, "Ba–Cl": 3.21}, "neighbours": {"Ba": "2 As at 3.21 Å and 4 Cl at 3.21 Å [BaAs₂Cl₄ octahedron]", "As": "6 Ba at 3.21 Å", "Cl": "4 Ba at 3.21 Å"}, "lowest_mixture_of_other_formulas": [{"formula": "Ba2AsCl", "space_group": "R-3m", "share_of_atoms": 0.571, "formation_energy_eV_per_atom": -2.033, "structure_is_by_analogy": true}, {"formula": "BaCl2", "space_group": "Pnma", "share_of_atoms": 0.429, "formation_energy_eV_per_atom": -3.03, "structure_is_from": "the Materials Project"}], "energy_above_that_mixture_meV_per_atom": 66}, "structure": {"cell": {"a": 6.419}, "sites": [["Ba", "3c", 0, 0.5, 0.5], ["As", "1b", 0.5, 0.5, 0.5], ["Cl", "3d", 0.5, 0, 0]], "relaxed_in": "r²SCAN+rVV10", "before_relaxation": {"source": "a calculated one from the Open Quantum Materials Database", "space_group": "Pm-3m", "cell": {"a": 6.481}, "sites": [["Ba", "3c", 0, 0.5, 0.5], ["As", "1b", 0.5, 0.5, 0.5], ["Cl", "3d", 0.5, 0, 0]]}}, "notes_on_the_results": {"notes": ["Through its 2 As and 4 Cl, Ba shares edges with 8 Ba, and corners with 6 Ba (Ba–As/Cl–Ba 180°).", "The relaxed crystal is itself among the listed phases, one built by analogy with a form of Ca₃AsCl₃.", "No moments survive from a start with parallel spins.", "The band gap is direct, at Γ."], "on_the_method": {"known_error": "On compounds with a large volume per atom in our tests, it missed measured formation enthalpies by 0.06 eV per atom and volumes by 1.7% on average. Its competing phases and elements may have used any of our builds. Put on one zero, their energies agreed within 0.13 meV per atom in nine of ten, but about one magnetic run in fifty ended in another state."}}, "run_times": {"relaxation_and_ground_state": ["The learned potential PET-MAD, first guess at the structure, which DFT may not use (7 atoms): 12 s on 4 vCPUs (AMD EPYC).", "r²SCAN+rVV10 single point (7 atoms, 32 k-points, spin-polarised): 9 s on 4 vCPUs (Intel Xeon).", "r²SCAN+rVV10 relaxation, 2 runs (7 atoms): 10 s (32 k-points, 4 steps) and 10 s (128 k-points, 3 steps) on 4 vCPUs (Intel Xeon).", "r²SCAN+rVV10 single point with band energies, 2 runs (7 atoms, 32 k-points): 5 s (bands at 2 k-points) and 8 s (bands at 19 k-points) on 4 vCPUs (Intel Xeon).", "Together these used 3.6 vCPU-minutes."]}}